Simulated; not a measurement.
{"formula": "CoPdCl4", "space_group": "C2/c", "property": "orbital make-up of the electronic states", "method": {"name": "r²SCAN+U+rVV10 (U = 2.3 eV on Co), with Löwdin's projections of the states", "program": "our DFT code", "known_error": "In our tests on eleven compounds of Cr to Ni, VASP's U, which acts on other orbitals than our DFT code's, gave the d states 1 to 9 points more of the valence edge, in one made the lowest empty state another band's, and moved the d states' centre up by up to 0.4 eV and the anion's p down by up to 0.6 in the five where those were compared, while another choice of orbitals often changes a share by 10 to 60% of itself."}, "notes": ["Our DFT code projects the states on free atoms' orbitals, made orthogonal by Löwdin's method, and our own script averages over energy, so counts and shares are approximate.", "A shell's centre is the mean energy of the middle 80% of its filled states, over all its element's atoms, and its marks are the means around their 10% and 90% points. Its count includes its share of the bonds, so a formally empty shell has one too.", "Energies are from the valence-band top, and states are counted down to −12 eV, or −17 for Cl 3p. A shell may have gaps between its marks, so its centre is a mean and needn't be a level. Weight in a distant band can pull a mark far out, and the centre too.", "The U lowers the filled states of the shell that it acts on and raises the empty ones, so these figures depend on its size.", "The shares of the highest filled and the lowest empty state are means over any states that are degenerate with them. Those within 0.3 eV can differ, since a flatter band nearby can outweigh that state.", "The rest of the states lies in shells that aren't named, such as most elements' outer s, or in no orbital, as between the atoms. Most metals' empty p shells aren't projected on, so their neighbours' counts and shares take in part of that weight.", "The remaining notes are on the crystal's structure and ground state.", "In our tests on five chlorides and bromides, the gap in r²SCAN with a U was up to 1.5 eV too narrow.", "r²SCAN+U+rVV10 can choose the wrong magnetic order, or give one to a crystal that really has none."], "caution": "The crystal's structure or ground state is in some doubt; see the notes after the results.", "structure": {"cell": {"a": 6.758, "b": 13.591, "c": 6.617, "beta": 118.3}, "sites": [["Co", "4e", 0, 0.0641, 0.25], ["Pd", "4e", 0, 0.5592, 0.25], ["Cl", "8f", 0.229, 0.0609, 0.6871], ["Cl", "8f", 0.2456, 0.1787, 0.2182]], "relaxed_in": "r²SCAN+U+rVV10 (U = 2.3 eV on Co)", "starting_structure": "a calculated one from the Alexandria database"}, "values": {"filled_shells": {"Co 3d": {"electrons_per_atom": 7.2, "centre_eV": -3.62, "lower_mark_eV": -5.6, "upper_mark_eV": -1.3}, "Pd 4d": {"electrons_per_atom": 8.8, "centre_eV": -1.78, "lower_mark_eV": -4.8, "upper_mark_eV": -0.3}, "Cl 3p": {"electrons_per_atom": 5.4, "centre_eV": -3.03, "lower_mark_eV": -5.1, "upper_mark_eV": -0.8}}, "shares_within_0.3_eV_of_the_valence_band_top_percent": {"Pd 4d": 58, "Cl 3p": 34, "Co 3d": 4, "the rest": 4}, "shares_within_0.3_eV_of_the_conduction_band_bottom_percent": {"Cl 3p": 47, "Pd 4d": 46, "Co 3d": 2, "the rest": 5}, "shares_of_the_highest_filled_state_percent": {"Pd 4d": 61, "Cl 3p": 32, "Co 3d": 3, "the rest": 4}, "shares_of_the_lowest_empty_state_percent": {"Pd 4d": 47, "Cl 3p": 44, "Co 3d": 4, "the rest": 6}}, "ground_state": {"method": "r²SCAN+U+rVV10", "program": "our DFT code", "energy_above_hull_meV_per_atom": 49, "magnetic_order": "antiferromagnetic"}, "notes_on_the_results": {"notes": ["The remaining notes are on the crystal's structure and ground state.", "The electrons with a U may settle in several states, and this is the lowest that a search found in this cell."]}, "run_times": {"this_property": ["Our DFT code, r²SCAN+U+rVV10 single point with density of states (24 atoms, 48 k-points, 360-point k-mesh for the density of states, spin-polarised): 3.3 min on 16 vCPUs (Intel Xeon)."]}}